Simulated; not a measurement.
{"formula": "BiNiTaO6", "space_group": "P4_2nm", "property": "orbital make-up of the electronic states", "method": {"name": "r²SCAN+U (U = 2.4 eV on Ni), with Löwdin's projections of the states", "program": "our DFT code", "known_error": "In our tests on eleven compounds of Cr to Ni, VASP's U, which acts on other orbitals than our DFT code's, gave the d states 1 to 9 points more of the valence edge, in one made the lowest empty state another band's, and moved the d states' centre up by up to 0.4 eV and the anion's p down by up to 0.6 in the five where those were compared, while another choice of orbitals often changes a share by 10 to 60% of itself."}, "notes": ["Our DFT code projects the states on free atoms' orbitals, made orthogonal by Löwdin's method, and our own script averages over energy, so counts and shares are approximate.", "A shell's centre is the mean energy of the middle 80% of its filled states, over all its element's atoms, and its marks are the means around their 10% and 90% points. Its count includes its share of the bonds, so a formally empty shell has one too.", "What a shell has below the lowest energy that is counted, as in the 2s bands of N, O and F, is left out, so its count can be short.", "Energies are from the valence-band top, and states are counted down to −12 eV, or −17 for Bi 6s. A shell may have gaps between its marks, so its centre is a mean and needn't be a level. Weight in a distant band can pull a mark far out, and the centre too.", "The U lowers the filled states of the shell that it acts on and raises the empty ones, so these figures depend on its size.", "The shares of the highest filled and the lowest empty state are means over any states that are degenerate with them. Those within 0.3 eV can differ, since a flatter band nearby can outweigh that state.", "The rest of the states lies in shells that aren't named, such as most elements' outer s, or in no orbital, as between the atoms. Most metals' empty p shells aren't projected on, so their neighbours' counts and shares take in part of that weight.", "These states are calculated without spin–orbit coupling, which would split Bi 6p and Ta 5d.", "The remaining notes are on the crystal's structure and ground state.", "In our tests on oxides of divalent Mn or Ni, the gap in r²SCAN with a U was mostly too narrow, by up to 1.8 eV.", "r²SCAN+U can choose the wrong magnetic order, or give one to a crystal that really has none."], "values": {"filled_shells": {"Bi 6s": {"electrons_per_atom": 1.0, "centre_eV": -9.15, "lower_mark_eV": -9.3, "upper_mark_eV": -6.1}, "Bi 6p": {"electrons_per_atom": 1.0, "centre_eV": -4.54, "lower_mark_eV": -5.8, "upper_mark_eV": -2.0}, "Ni 3d": {"electrons_per_atom": 8.2, "centre_eV": -2.2, "lower_mark_eV": -4.8, "upper_mark_eV": -0.5}, "Ta 5d": {"electrons_per_atom": 2.3, "centre_eV": -3.81, "lower_mark_eV": -5.8, "upper_mark_eV": -1.7}, "O 2p": {"electrons_per_atom": 5.0, "centre_eV": -2.52, "lower_mark_eV": -5.2, "upper_mark_eV": -0.5}}, "shares_within_0.3_eV_of_the_valence_band_top_percent": {"O 2p": 73, "Ni 3d": 23, "Ta 5d": 1, "the rest": 2}, "shares_within_0.3_eV_of_the_conduction_band_bottom_percent": {"O 2p": 41, "Bi 6s": 29, "Ta 5d": 22, "Ni 3d": 2, "the rest": 5}, "shares_of_the_highest_filled_state_percent": {"O 2p": 99}, "shares_of_the_lowest_empty_state_percent": {"O 2p": 40, "Bi 6s": 31, "Ta 5d": 21, "Ni 3d": 1, "the rest": 7}}, "structure": {"cell": {"a": 4.785, "c": 9.419}, "sites": [["Bi", "2a", 0, 0, 0], ["Ni", "2a", 0, 0, 0.3305], ["Ta", "2a", 0, 0, 0.6623], ["O", "4c", 0.1908, 0.1908, 0.5063], ["O", "4c", 0.1938, 0.1938, 0.8244], ["O", "4c", 0.2036, 0.2036, 0.1674]], "relaxed_in": "r²SCAN+U (U = 2.4 eV on Ni)", "starting_structure": "a calculated one from the Alexandria database"}, "ground_state": {"method": "r²SCAN+U", "program": "our DFT code", "energy_above_hull_meV_per_atom": 60, "magnetic_order": "antiferromagnetic"}, "run_times": {"this_property": ["Our DFT code, r²SCAN+U single point with density of states (36 atoms, 54 k-points, 432-point k-mesh for the density of states, spin-polarised): 15 min on 16 vCPUs (AMD EPYC)."]}}